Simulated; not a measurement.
{"formula": "TiVC2", "space_group": "P6_3/mmc", "property": "relaxed structure and formation energy", "method": {"name": "r²SCAN", "program": "dft", "known_error": "On magnetic metals in our tests, it missed measured formation enthalpies by 0.08 eV per atom and volumes by 2% on average. Its competing phases and elements may have used any of our builds. Put on one zero, their energies agreed within 0.13 meV per atom in nine of ten, but about one magnetic run in fifty ended in another state."}, "notes": ["A learned potential took the relaxation's first steps, and DFT finished it. No distortion of lower symmetry was looked for, except any that an order of spins or orbitals brings, so the crystal may be unstable against one.", "The hull is built from a list of measured and predicted phases of these elements, in the same method. Most of those were relaxed by a learned potential and then loosely by DFT, which in a few left the potential's cell as it was.", "In our tests the cohesive energies of 22 transition metals missed by 0.4 eV per atom on average, and a compound carries its elements' errors in proportion.", "The states at the Fermi level are averaged over about 0.1 eV.", "The formation energy is relative to ω-Ti (lower in r²SCAN than its usual form), bcc V and graphite."], "caution": "Some of these results are doubtful; see the notes after them.", "values": {"formation_energy_eV_per_atom": -0.708, "energy_above_hull_meV_per_atom": 85, "cohesive_energy_eV_per_atom": 6.85, "band_gap_eV": 0.0, "states_at_fermi_level_per_eV_per_atom": 0.48, "unenhanced_sommerfeld_coefficient_mJ_per_K2_per_mol_of_atoms": 1.14, "density_g_per_cm3": 5.37, "volume_Å3_per_atom": 9.5, "magnetic_order": "ferromagnetic", "kind_of_order_is_decided_in_this_method": true, "net_moment_μB_per_formula_unit": 0.62, "dimensions_of_bonding": 3, "is_polar": false, "nearest_neighbours_Å": {"V–C": 2.1, "Ti–C": 2.14}, "neighbours": {"Ti": "6 C at 2.14 Å, 6 V at 3.00 Å and 6 Ti at 3.00 Å [TiC₆ octahedron]", "V": "6 C at 2.10 Å, 6 Ti at 3.00 Å and 6 V at 3.00 Å [distorted VC₆ trigonal prism]", "C": "3 V at 2.10 Å and 3 Ti at 2.14 Å"}, "lowest_mixture_of_other_formulas": [{"formula": "TiC", "space_group": "Fm-3m", "share_of_atoms": 0.5, "formation_energy_eV_per_atom": -0.98, "structure_is_from": "the Materials Project"}, {"formula": "V6C5", "space_group": "P3_112", "share_of_atoms": 0.458, "formation_energy_eV_per_atom": -0.662, "structure_is_from": "the Materials Project"}, {"formula": "C", "share_of_atoms": 0.042}], "energy_above_that_mixture_meV_per_atom": 85}, "structure": {"cell": {"a": 2.995, "c": 9.782}, "sites": [["Ti", "2a", 0, 0, 0], ["V", "2c", "1/3", "2/3", 0.25], ["C", "4f", "1/3", "2/3", 0.6289]], "relaxed_in": "r²SCAN", "before_relaxation": {"source": "a calculated one from the Alexandria database", "space_group": "P6_3/mmc", "cell": {"a": 3.012, "c": 9.744}, "sites": [["Ti", "2a", 0, 0, 0], ["V", "2c", "1/3", "2/3", 0.25], ["C", "4f", "1/3", "2/3", 0.6298]]}}, "notes_on_the_results": {"notes": ["Through its 6 C, Ti shares edges with 6 Ti and 6 V, and corners with 6 V. Through its 6 C, V shares edges with 6 Ti and 6 V, and corners with 6 Ti.", "Another structure of this formula, one from the Materials Project in space group R-3m, lies 61 meV per atom below the crystal. That structure has a formation energy of −0.768 eV per atom and 9.5 Å³ per atom, and is listed with 4 atoms in its primitive cell. On its own mesh of k-points, that structure's gap is zero in r²SCAN.", "DFT often gives a metal weak moments that the real one lacks, so this one's may not be real."]}, "run_times": {"relaxation_and_ground_state": ["The learned potential PET-OMat, first guess at the structure, which DFT may not use (8 atoms): 9 s on 4 vCPUs (Intel Xeon).", "r²SCAN single point, 8 runs (8 atoms): from 7 s (192 k-points, spin-polarised) to 22 s (1,445 k-points, spin-polarised) on 4 vCPUs (AMD EPYC), summing to 1.9 min.", "r²SCAN single point, 2 runs (16 atoms, spin-polarised): 8 s (338 k-points, light settings) and 18 s (867 k-points) on 16 vCPUs (AMD EPYC).", "r²SCAN relaxation, 3 runs (spin-polarised): from 10 s (8 atoms, 576 k-points, 6 steps) to 22 s (16 atoms, 867 k-points, 4 steps) on 16 vCPUs (AMD EPYC), summing to 46 s.", "r²SCAN single point, 5 runs (spin-polarised, light settings): from 30 s (16 atoms, 392 k-points) to 1.9 min (32 atoms, 192 k-points) on 16 vCPUs (AMD EPYC), summing to 4.8 min.", "r²SCAN single point with band energies (8 atoms, 1,734 k-points, bands at 226 k-points, spin-polarised): 11 s on 16 vCPUs (AMD EPYC).", "Together these used 1.8 vCPU-hours."]}}